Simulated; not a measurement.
{"formula": "Cs5Ti2S6", "space_group": "C2/c", "property": "magnetic ground state among collinear orders", "method": {"name": "r²SCAN+rVV10", "program": "dft", "known_error": "On insulators without a U in our tests, it told rightly whether a magnet has a net moment or is an antiferromagnet in 124 of 135, missed measured ordered moments by 0.4 μB on average, and gave an order to 9 of 22 that really have none. Its competing phases and elements may have used any of our builds. Put on one zero, their energies agreed within 0.13 meV per atom in nine of ten, but about one magnetic run in fifty ended in another state."}, "notes": ["The moments are spins alone, and a site's is that within a sphere whose radius is about 0.4 of its atom's shortest bond.", "Without a U, the gap in r²SCAN+rVV10 of a compound with moments on an open d shell can be several times too narrow."], "caution": "Some of these results are doubtful; see the notes after them.", "structure": {"cell": {"a": 13.263, "b": 8.241, "c": 18.147, "beta": 101.92}, "sites": [["Cs", "4e", 0, 0.1008, 0.25], ["Cs", "8f", 0.0594, 0.2446, 0.9973], ["Cs", "8f", 0.1625, 0.4344, 0.7176], ["Ti", "8f", 0.2288, 0.647, 0.9295], ["S", "8f", 0.0705, 0.4321, 0.3712], ["S", "8f", 0.1499, 0.0598, 0.6326], ["S", "8f", 0.2321, 0.0684, 0.4435]], "relaxed_in": "r²SCAN+rVV10", "starting_structure": "a calculated one from the Alexandria database"}, "values": {"magnetic_order": "ferromagnetic", "kind_of_order_is_decided_in_this_method": false, "net_moment_μB_per_formula_unit": 1.0, "magnetisation_T": 0.024, "site_moments_μB": {"Ti": 0.36}, "list_of_orders": [{"order": "spins opposed in all of the Ti–Ti pairs at 7.01 Å, half at 7.46 Å and half at 7.83 Å", "energy_meV_per_magnetic_atom": -0.1}, {"order": "spins opposed in none of the Ti–Ti pairs at 7.01 Å, none at 7.46 Å and all at 7.83 Å", "energy_meV_per_magnetic_atom": 0.0}, {"order": "parallel spins", "energy_meV_per_magnetic_atom": 0}, {"order": "spins opposed in none of the Ti–Ti pairs at 7.01 Å, all at 7.46 Å and none at 7.83 Å", "energy_meV_per_magnetic_atom": 0.0}]}, "ground_state": {"method": "r²SCAN+rVV10", "program": "dft", "energy_above_hull_meV_per_atom": 3}, "notes_on_the_results": {"notes": ["By their coarse meshes of k-points, the list's energies can be several meV off.", "The lowest orders that were compared lie within 1 meV per magnetic atom of each other, so in this method the crystal would order only below about 10 K, if at all, unless other pairs of spins couple more strongly.", "The magnetic order is undecided, since the lowest states are too close to rank with confidence. One of them has opposed spins and no net moment, and the values are for another.", "This is the lowest state found from 13 collinear starts. The list's distances and energies, per Ti, are from rougher runs with fewer k-points, on the structure relaxed from parallel spins. The differences below zero are too small for those runs to tell, and the lowest had no final run. In the rougher runs, an opposed order at +0.7 meV per Ti has a gap in r²SCAN+rVV10 that is 0.07 eV wider than parallel spins'. The list leaves out further states, from 0.0 up."]}}